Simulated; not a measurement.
{"material": "amorphous Si₀.₆Dy₀.₄O₁.₅₄N₀.₁₇ on GaN", "family": "amorphous insulators on GaN and silicon carbide", "design": {"channel": "GaN", "host": "Si", "guest": "Dy", "share": 0.4, "nitrogen": 0.1}, "what": "band alignment of amorphous Si₀.₆Dy₀.₄O₁.₅₄N₀.₁₇ on GaN(0001)", "method": "The line-up is the mean of 10 stacks in r²SCAN, and the insulator's edges are the median of 6 vibrating cells in dielectric-dependent PBE0. All were quenched with the learned potential PET-MAD. The channel's edges are HSE06's, with spin–orbit coupling. The code is our DFT code, but for the channel's lattice and spin–orbit shift and the permittivity, which are VASP's. The interfaces are abrupt, with no interlayer. A stack has a gap if r²SCAN gives it over 0.3 eV at its one k-point. The others are averaged in, and the barriers are unsound if they are the majority. The optical permittivity is from r²SCAN in VASP.", "check_against_measurements": {"summary": "Barriers for holes were compared with 18 photoemission values from three groups, mostly of simple oxides on GaN. A change of insulator within one group's values was 0.63 eV off, against 1.03 eV for predicting no change, but among the metal oxides alone it was hardly better than predicting no change. Barriers for electrons failed the same check (1.6 eV off, no better than no change), and oxynitrides, the interface's own dipole and the other properties are unchecked.", "properties": {"barrier for holes": {"bar": "missed, with an error in a change of 0.63 eV, where 0.5 was allowed and predicting no change gives 1.03", "least_change_taken_as_resolved": "0.65 eV"}}, "failed": {"barrier for electrons": "an error in a change of 1.63 eV, against a bar of 0.50 and 1.60 for predicting no change"}}, "known_limit": "Against 12 measured cases on GaN and SiC, ten of this method's conduction edges were within about 0.8 eV, as often high as low. MgO's was about 3 eV too low, and that of an oxide of Al and Ti 1.5 eV too high. So a change in the barrier for electrons between insulators was no better than predicting none. Where our DFT code holds a lanthanide's 4f shell in the core, it uses pslibrary's PAW files with an added f projector. That projector was set by agreement with VASP, so a repeat in VASP isn't wholly independent.", "caveats": ["The learned potential treated Dy as Y. DFT has Dy with its 4f shell in the core, so the edges leave out any 4f levels.", "By our own rule, a cell is partly crystallised if its cations' strongest Bragg peak is over half a perfect crystal's. Glassy ones have 0.15 to 0.4 of it, and some lie between.", "The hybrid's gaps of these glasses can miss those of real films by about 2 eV either way. Silica's is 9.9 eV against a measured 8.9 (Afanas'ev and Stesmans, 2000), and MgO's barriers on GaN are 2.3 eV for holes and 0.1 for electrons, against a measured 1.2 and 2.8 (Supardan and colleagues, 2019)."], "against_photoemission": "This very pair wasn't compared. In the check's SiO₂ on GaN, the barrier for holes is within 0.1 eV of the median of 2 series of measurements (whose values span 1.2 eV). Nitrogen moves the valence edge, and this design may miss by another amount.", "percent_of_stacks_with_a_gap": 100.0, "channel_gap_ev": 3.154, "values": {"electron_barrier_ev": 2.961, "hole_barrier_ev": 0.608, "insulator_gap_ev": 6.723, "density_g_cm3": 4.846, "optical_permittivity": 2.96}, "standard_errors_of_sampling": {"electron_barrier_ev": 0.144, "hole_barrier_ev": 0.187, "insulator_gap_ev": 0.194, "density_g_cm3": 0.045, "optical_permittivity": 0.029}, "partly_crystallised_but_counted_with_the_rest": {"stacks": "0 of 10", "cells_of_the_glass": "0 of 6"}, "definitions": "The barrier for holes is the channel's valence edge less the insulator's, and that for electrons is the insulator's conduction edge less the channel's. By our own rule, the glass's valence edge passes over one filled level for every 20 anions, which in oxides usually puts it 0.2 to 0.7 eV under the highest, and with nitrogen can put it further. Its conduction edge passes over up to as many empty levels that are spread over fewer than ten atoms.", "run_times": ["r²SCAN and HSE06 on the channel's crystal in our DFT code (4 atoms): 11 s on 16 vCPUs (Intel Xeon).", "melt, quench and vibrations of the glass with PET-MAD, 6 runs (109 atoms): 2,090 to 2,168 s each on 4 vCPUs (AMD EPYC).", "r²SCAN relaxation of the glass in our DFT code, 6 runs (109 atoms): 207 to 809 s each on 16 vCPUs (AMD EPYC, Intel Xeon).", "levels of the glass in our DFT code, once with HSE06 and twice with dielectric-dependent PBE0, 6 runs (109 atoms): 209 to 1,021 s each on 16 vCPUs (AMD EPYC, Intel Xeon).", "melt and quench of the insulator on the channel with PET-MAD, 10 runs (293 atoms): 909 to 2,349 s each on 16 vCPUs (AMD EPYC, Intel Xeon).", "r²SCAN relaxation of the stack in our DFT code, 10 runs (383 atoms): 430 to 835 s each on 16 vCPUs (AMD EPYC, Intel Xeon)."]}